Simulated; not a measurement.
{"formula": "ScPd2In7", "space_group": "I4/mmm", "property": "relaxed structure and formation energy", "method": {"name": "r²SCAN", "program": "dft", "known_error": "On alloys and other crystals with few anions or none in our tests, it missed measured formation enthalpies by 0.05 eV per atom and volumes by 1.5% on average. Its competing phases and elements may have used any of our builds. Put on one zero, their energies agreed within 0.13 meV per atom in nine of ten, but about one magnetic run in fifty ended in another state."}, "notes": ["A learned potential took the relaxation's first steps, and DFT finished it. No distortion of lower symmetry was looked for, except any that an order of spins or orbitals brings, so the crystal may be unstable against one.", "The hull is built from a list of measured and predicted phases of these elements, in the same method. Most of those were relaxed by a learned potential and then loosely by DFT, which in a few left the potential's cell as it was.", "In our tests the cohesive energies of 22 transition metals missed by 0.4 eV per atom on average, and a compound carries its elements' errors in proportion.", "The states at the Fermi level are averaged over about 0.1 eV.", "A label such as In1 counts that element's sites, in the structure's order.", "The formation energy is relative to hcp Sc (ferromagnetic in r²SCAN, unlike the real metal; the moments lower that metal by about 40 meV per Sc atom), fcc Pd (ferromagnetic in r²SCAN, unlike the real metal; the moments lower that metal by about 10 meV per Pd atom) and tetragonal In.", "Our list of phases has no other structure of this formula, so none was compared."], "structure": {"cell": {"a": 4.543, "c": 21.395}, "sites": [["Sc", "2a", 0, 0, 0], ["Pd", "4e", 0, 0, 0.1723], ["In", "2b", 0, 0, 0.5], ["In", "4d", 0, 0.5, 0.25], ["In", "8g", 0, 0.5, 0.1027]], "relaxed_in": "r²SCAN", "before_relaxation": {"source": "a guess, made by putting other elements into another crystal's structure, and relaxing or resizing it with learned potentials", "space_group": "I4/mmm", "cell": {"a": 4.564, "c": 21.194}, "sites": [["Sc", "2a", 0, 0, 0], ["Pd", "4e", 0, 0, 0.1723], ["In", "2b", 0, 0, 0.5], ["In", "4d", 0, 0.5, 0.25], ["In", "8g", 0, 0.5, 0.1024]]}}, "values": {"formation_energy_eV_per_atom": -0.462, "energy_above_hull_meV_per_atom": 0, "cohesive_energy_eV_per_atom": 3.36, "band_gap_eV": 0.0, "states_at_fermi_level_per_eV_per_atom": 0.3, "unenhanced_sommerfeld_coefficient_mJ_per_K2_per_mol_of_atoms": 0.71, "density_g_per_cm3": 7.98, "volume_Å3_per_atom": 22.08, "magnetic_order": "none", "dimensions_of_bonding": 3, "is_polar": false, "nearest_neighbours_Å": {"Pd–In": 2.72, "In–In": 3.15, "Sc–In": 3.16}, "neighbours": {"Sc": "12 In (8 at 3.16 and 4 at 3.21 Å)", "Pd": "8 In (4 at 2.72 and 4 at 2.82 Å) [cube]", "In1": "8 In at 3.16 Å and 4 Sc at 3.21 Å [cuboctahedron]", "In2": "4 Pd at 2.82 Å and 6 In (2 at 3.15 and 4 at 3.21 Å)", "In3": "2 Pd at 2.72 Å (114° apart), 7 In (1 at 3.15, 2 at 3.16 and 4 at 3.21 Å) and 2 Sc at 3.16 Å"}, "shortest_distances_of_other_pairs_Å": {"Sc–Pd": 3.69}, "lowest_mixture_of_other_formulas": [{"formula": "Pd3In7", "space_group": "Im-3m", "share_of_atoms": 0.6, "formation_energy_eV_per_atom": -0.458, "structure_is_from": "the Materials Project"}, {"formula": "ScIn3", "space_group": "Pm-3m", "share_of_atoms": 0.32, "formation_energy_eV_per_atom": -0.396, "structure_is_from": "the Materials Project"}, {"formula": "ScPdIn2", "space_group": "I4mm", "share_of_atoms": 0.08, "formation_energy_eV_per_atom": -0.673, "structure_is_by_analogy": true}], "energy_above_that_mixture_meV_per_atom": -7}, "notes_on_the_results": {"notes": ["The relaxed crystal is itself among the listed phases, one built by analogy with a form of CePt₂In₇.", "No lower state came from starting with parallel or opposed spins."]}, "run_times": {"relaxation_and_ground_state": ["The learned potential PET-MAD, first guess at the structure, which DFT may not use (10 atoms): 10 s on 4 vCPUs (AMD EPYC).", "r²SCAN single point, 8 runs: from 11 s (10 atoms, 144 k-points, light settings) to 30 s (20 atoms, 72 k-points, spin-polarised, light settings) on 4 vCPUs (AMD EPYC), summing to 2.6 min.", "r²SCAN single point, 2 runs (20 atoms, spin-polarised, light settings): 14 s (72 k-points) and 14 s (100 k-points) on 16 vCPUs (AMD EPYC).", "r²SCAN relaxation (10 atoms, 243 k-points, 5 steps): 9 s on 16 vCPUs (AMD EPYC).", "r²SCAN single point with band energies (10 atoms, 243 k-points, bands at 127 k-points): 10 s on 16 vCPUs (AMD EPYC).", "Together these used 24 vCPU-minutes."]}}